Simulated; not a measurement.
{"formula": "Sr3ScBi3", "space_group": "C2/m", "property": "relaxed structure and formation energy", "method": {"name": "r²SCAN+rVV10", "program": "dft"}, "notes": ["A learned potential took the relaxation's first steps, and DFT finished it. No distortion of lower symmetry was looked for, except any that an order of spins or orbitals brings, so the crystal may be unstable against one.", "The values with spin–orbit coupling rest on a further run, with no atom moved. All the others leave it out. In our tests on four compounds of Pb, formation energies lay 0.12 eV per atom below measured enthalpies on average without the coupling, and 0.03 below with it.", "The hull is built from a list of measured and predicted phases of these elements, in the same method. Most of those were relaxed by a learned potential and then loosely by DFT, which in a few left the potential's cell as it was.", "In our tests the cohesive energies of 22 transition metals missed by 0.4 eV per atom on average, and a compound carries its elements' errors in proportion.", "Without spin–orbit coupling, which lowers free atoms of Tl, Pb, Bi and Po, the cohesive energy is too high.", "A label such as Sr1 counts that element's sites, in the structure's order.", "Our list of phases has no other structure of this formula, so none was compared.", "Without spin–orbit coupling, the gap in r²SCAN+rVV10 of a compound of Pb, Bi or Po can be far wider than the real one, as it is in PbTe and Bi₂Te₃.", "With spin–orbit coupling a gap in r²SCAN+rVV10 is usually too narrow, so it needn't be nearer the real one than the gap without."], "structure": {"cell": {"a": 9.334, "b": 14.138, "c": 8.293, "beta": 98.24}, "sites": [["Sr", "4g", 0, 0.1659, 0], ["Sr", "4h", 0, 0.2266, 0.5], ["Sr", "4i", 0.3996, 0, 0.1528], ["Sc", "4i", 0.1886, 0, 0.6423], ["Bi", "4i", 0.1041, 0, 0.2947], ["Bi", "8j", 0.1803, 0.335, 0.215]], "relaxed_in": "r²SCAN+rVV10", "before_relaxation": {"source": "a calculated one from the Alexandria database", "space_group": "C2/m", "cell": {"a": 9.435, "b": 14.225, "c": 8.394, "beta": 98.53}, "sites": [["Sr", "4g", 0, 0.1647, 0], ["Sr", "4h", 0, 0.226, 0.5], ["Sr", "4i", 0.4004, 0, 0.155], ["Sc", "4i", 0.1876, 0, 0.6457], ["Bi", "4i", 0.1059, 0, 0.2976], ["Bi", "8j", 0.1809, 0.334, 0.2137]]}}, "values": {"formation_energy_eV_per_atom": -0.977, "energy_above_hull_meV_per_atom": 66, "cohesive_energy_eV_per_atom": 3.5, "band_gap_eV": 0.88, "gap_is_direct": false, "least_direct_gap_eV": 1.09, "density_g_per_cm3": 5.73, "volume_Å3_per_atom": 38.68, "magnetic_order": "none", "formation_energy_with_spin_orbit_eV_per_atom": -0.957, "band_gap_with_spin_orbit_eV": 0.66, "least_direct_gap_with_spin_orbit_eV": 0.89, "dimensions_of_bonding": 3, "is_polar": false, "nearest_neighbours_Å": {"Sc–Bi": 2.82, "Sr–Bi": 3.15}, "neighbours": {"Sr1": "6 Bi (2 at 3.30, 2 at 3.43 and 2 at 3.69 Å)", "Sr2": "6 Bi (2 at 3.45, 2 at 3.64 and 2 at 3.82 Å) and 2 Sc at 3.76 Å", "Sr3": "5 Bi (1 at 3.15, 2 at 3.49 and 2 at 3.83 Å) and 1 Sr at 3.36 Å", "Sc": "4 Bi (2 at 2.82, 1 at 2.85 and 1 at 2.88 Å) and 2 Sr at 3.76 Å", "Bi1": "2 Sc at 2.85 and 2.88 Å and 5 Sr (1 at 3.15, 2 at 3.43 and 2 at 3.82 Å)", "Bi2": "1 Sc at 2.82 Å and 6 Sr at 3.30 to 3.83 Å"}, "shortest_distances_of_other_pairs_Å": {"Sc–Sc": 3.95}, "lowest_mixture_of_other_formulas": [{"formula": "Sr2Sc3Bi4", "space_group": "P2_1/c", "share_of_atoms": 0.429, "formation_energy_eV_per_atom": -0.942, "structure_is_by_analogy": true}, {"formula": "Sr4Bi3", "space_group": "Pbam", "share_of_atoms": 0.333, "formation_energy_eV_per_atom": -1.121, "structure_is_by_analogy": true}, {"formula": "Sr3Bi2", "space_group": "R-3", "share_of_atoms": 0.238, "formation_energy_eV_per_atom": -1.116, "structure_is_by_analogy": true}], "energy_above_that_mixture_meV_per_atom": 66}, "notes_on_the_results": {"notes": ["The formation energy is relative to fcc Sr (ferromagnetic in r²SCAN+rVV10, unlike the real metal; the moments lower that metal by about 8 meV per Sr atom), hcp Sc (ferromagnetic in r²SCAN+rVV10, unlike the real metal; the moments lower that metal by about 40 meV per Sc atom) and rhombohedral Bi.", "The Sr₄Bi₃ in the mixture lies 22 meV per atom below a measured form, which is in space group I-43d (COD 4344124).", "No moments survive from a start with parallel spins.", "The band gap is indirect, from the zone-boundary point k = (0, 1, 0) to the zone-boundary point k = (0, 1, 0.5). The least direct gap lies at the zone-boundary point k = (0, 1, 0.5). Here k is in the reciprocal axes of the conventional cell."], "on_the_method": {"known_error": "On compounds with a large volume per atom in our tests, it missed measured formation enthalpies by 0.06 eV per atom and volumes by 1.7% on average. Its competing phases and elements may have used any of our builds. Put on one zero, their energies agreed within 0.13 meV per atom in nine of ten, but about one magnetic run in fifty ended in another state."}}, "run_times": {"relaxation_and_ground_state": ["The learned potential PET-MAD, first guess at the structure, which DFT may not use (14 atoms): 10 s on 4 vCPUs (AMD EPYC).", "r²SCAN+rVV10 single point (14 atoms, 3×3×3 k-mesh, spin-polarised): 11 s on 16 vCPUs (AMD EPYC).", "r²SCAN+rVV10 single point (14 atoms, 3×3×3 k-mesh): 13 s on 4 vCPUs (AMD EPYC).", "r²SCAN+rVV10 relaxation, 2 runs (14 atoms): 11 s (80 k-points, 2 steps) and 13 s (3×3×3 k-mesh, 6 steps) on 16 vCPUs (AMD EPYC).", "r²SCAN+rVV10 single point with band energies, 2 runs (14 atoms, 48 k-points): 11 s (bands at 10 k-points) and 26 s (bands at 90 k-points) on 16 vCPUs (AMD EPYC).", "r²SCAN+rVV10+SOC single point with band energies, 2 runs (14 atoms, 3×3×3 k-mesh): 18 s (with a search for the band edges over many further k-points) and 22 s (bands at 10 k-points) on 16 vCPUs (AMD EPYC).", "Together these used 31 vCPU-minutes."]}}